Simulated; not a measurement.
{"formula": "Tl2PoCl6", "space_group": "P2_1/c", "property": "electric field gradients and quadrupole couplings", "method": {"name": "r²SCAN+rVV10", "program": "dft", "known_error": "In our tests on 74 crystals, 83 quadrupole couplings of various elements lay typically 10% from the measured ones, and within 25% four times in five, though small ones can be far off."}, "notes": ["The gradients are for atoms at rest. Vzz is the tensor's principal value of largest size. A coupling is the size of eQVzz/h, for the isotope's tabulated quadrupole moment Q (Stone, IAEA, INDC(NDS)-0833, 2021). A site's number counts its element's sites in the structure's order.", "Spin–orbit coupling is left out, which can move the gradients at and beside Tl and Po. In our tests it moved some heavy elements' by next to nothing, and Bi's in Bi₂Se₃ by over half.", "We haven't compared a gradient at Tl and Po with measurement, so the known error doesn't cover it.", "The remaining notes are on the crystal's structure and ground state.", "Nearly all the compounds of Po from which the hull is built are copies of like elements' compounds, so a missing competing phase is likelier than usual.", "Without spin–orbit coupling, the gap in r²SCAN+rVV10 of a compound of Pb, Bi or Po can be far wider than the real one, as it is in PbTe and Bi₂Te₃.", "With spin–orbit coupling a gap in r²SCAN+rVV10 is usually too narrow, so it needn't be nearer the real one than the gap without."], "caution": "Some of these results are doubtful; see the notes after them.", "values": {"sites": {"Tl": {"Vzz_1e21_V_per_m2": 3.63, "asymmetry": 0.62}, "Po": {"Vzz_1e21_V_per_m2": 0.74, "asymmetry": 0.99}, "Cl1": {"Vzz_1e21_V_per_m2": 12.6, "asymmetry": 0.07, "Vzz_axis": "towards a neighbouring Po", "isotope": "35Cl", "quadrupole_coupling_size_MHz": 24.9, "highest_NQR_line_MHz": 12.5}, "Cl2": {"Vzz_1e21_V_per_m2": 13.0, "asymmetry": 0.11, "Vzz_axis": "towards a neighbouring Po", "isotope": "35Cl", "quadrupole_coupling_size_MHz": 25.6, "highest_NQR_line_MHz": 12.8}, "Cl3": {"Vzz_1e21_V_per_m2": 12.7, "asymmetry": 0.1, "Vzz_axis": "towards a neighbouring Po", "isotope": "35Cl", "quadrupole_coupling_size_MHz": 25.1, "highest_NQR_line_MHz": 12.6}}}, "structure": {"cell": {"a": 7.103, "b": 7.198, "c": 12.396, "beta": 124.4}, "sites": [["Tl", "4e", 0.2643, 0.0457, 0.7518], ["Po", "2a", 0, 0, 0], ["Cl", "4e", 0.1989, 0.0015, 0.2524], ["Cl", "4e", 0.2374, 0.7083, 0.0237], ["Cl", "4e", 0.3206, 0.2146, 0.0283]], "relaxed_in": "r²SCAN+rVV10", "starting_structure": "a guess, made by putting other elements into another crystal's structure, with its cell estimated from like compounds, by learned potentials and a fit to DFT's volumes"}, "ground_state": {"method": "r²SCAN+rVV10", "program": "dft", "energy_above_hull_meV_per_atom": 0, "magnetic_order": "none"}, "notes_on_the_results": {"notes": ["By Löwdin's projections, Cl1's p orbital along the axis of Vzz holds 1.65 electrons, and the two across it 1.88 each on average; Cl2's p orbital along the axis of Vzz holds 1.64 electrons, and the two across it 1.88 each on average; Cl3's p orbital along the axis of Vzz holds 1.65 electrons, and the two across it 1.88 each on average. These counts move charge from anions to cations, so they compare only between sites with like neighbours, and to about 0.03 electron. In our tests such counts followed large changes of a gradient, but not always those of about 10%.", "Where the asymmetry is near 1, Vzz's sign and axis say little."]}, "run_times": {"this_property": ["r²SCAN+rVV10 single point with electric field gradients (18 atoms, 72 k-points): 26 s on 16 vCPUs (Intel Xeon).", "r²SCAN+rVV10 single point (18 atoms, 72 k-points): 32 s on 16 vCPUs (Intel Xeon).", "Together these used 15 vCPU-minutes."]}}